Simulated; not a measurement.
{"formula": "Y10Sn3As3", "space_group": "P-62m", "property": "Mössbauer parameters", "of": {"nucleus": "119Sn"}, "method": {"name": "r²SCAN", "program": "dft", "known_error": "In our tests its isomer shifts missed 27 measured ones by 0.12 mm/s on average, and its splittings were typically a quarter off, and too large for tin(II)."}, "notes": ["The parameters are for atoms at rest. Velocities are for the γ ray of 23.87 keV. The splitting has the sign of eQVzz, for the excited level's tabulated quadrupole moment Q of −132 mb (Stone, IAEA, INDC(NDS)-0833, 2021).", "The isomer shift is against CaSnO₃ or SnO₂, from the density at the nucleus by a straight line that is fitted to the measured shifts of 27 sites. How well it ranks similar crystals hasn't been tested.", "Spin–orbit coupling is left out, which can move the gradients at and beside Sn. In our tests it moved some heavy elements' by next to nothing, and Bi's in Bi₂Se₃ by over half."], "structure": {"cell": {"a": 8.734, "c": 6.385}, "sites": [["Y", "3f", 0.2433, 0, 0], ["Y", "3g", 0.7547, 0, 0.5], ["Y", "4h", "1/3", "2/3", 0.2579], ["Sn", "3f", 0.6065, 0, 0], ["As", "3g", 0.3836, 0, 0.5]], "relaxed_in": "r²SCAN", "starting_structure": "a guess, made by putting other elements into a structure that a learned potential had relaxed, and scaling its cell"}, "values": {"sites": {"Sn": {"isomer_shift_mm_per_s": 1.78, "quadrupole_splitting_mm_per_s": -0.78, "Vzz_1e21_V_per_m2": 9.41, "asymmetry": 0.1, "Vzz_axis": "along c"}}}, "ground_state": {"method": "r²SCAN", "program": "dft", "energy_above_hull_meV_per_atom": 86, "magnetic_order": "none"}, "notes_on_the_results": {"notes": ["By Löwdin's projections, Sn's valence shell holds 1.32 s and 3.34 p electrons, of which the p orbital along the axis of Vzz holds 1.08 electrons, and the two across it 1.13 each on average. These counts move charge from anions to cations, so they compare only between sites with like neighbours, and to about 0.03 electron. In our tests an imbalance of under 0.2 electron followed the gradient poorly. In a few test crystals an s electron was worth about +3.6 mm/s of shift, and a p electron −0.4."]}, "run_times": {"this_property": ["r²SCAN single point with electric field gradients (16 atoms, 640 k-points): 48 s on 16 vCPUs (Intel Xeon).", "r²SCAN single point with electric field gradients (16 atoms, 288 k-points): 86 s on 4 vCPUs (Intel Xeon).", "r²SCAN single point (16 atoms, 288 k-points): 2.5 min on 4 vCPUs (Intel Xeon).", "Together these used 29 vCPU-minutes."]}}